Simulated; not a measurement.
{"series": "on α-cristobalite SiO₂(101) with 4.9 single silanols per nm²: H₂O replaces one Cl of grafted HfCl₄ after another", "what_changes": "the number of ligands already replaced", "about": "These values are gathered from the members' own records, and the series may have further members that aren't given here. A pair of members is compared in the methods that have both. The methods disagree on it if two put it in opposite orders, each by more than any stated margin, and it's otherwise too close to tell if one is within that margin. Signs are counted likewise. A percentage is null where the mean size is within the margin. Agreement between methods doesn't show that they're right.", "quantities": [{"quantity": "the barrier from the lowest earlier minimum on the surface to the saddle, in eV", "methods_and_checks": ["Plane-wave PAW DFT on slabs in the DFT code, with no zero-point terms. A learned potential proposed the structures, r²SCAN+rVV10 converged them, and any other method is a single point on those. This sort of step missed our check against measurements. Against 4 measured apparent activation energies, of silanes with silica's OH and of water with Al–CH₃, with zero-point terms added, r²SCAN+rVV10 was off by 0.27 eV on average (31% of their mean size), and too low in 2. On the same structures the error was 0.26 eV (30%) in HSE06-D3(BJ), 0.28 eV (33%) in rev-vdW-DF2, 0.48 eV (56%) in RPBE. Of 5 differences over 0.3 eV between those cases, r²SCAN+rVV10 had the right sign in 3, and was off by 0.45 eV (55%) on average. One reference was measured in supercritical CO₂, and one is our slope through two measured rates. No barrier of a metal precursor, or on a nitride, was checked. As a rough test of energies, one molecule's ligand exchanges in r²SCAN+rVV10 released this share of a whole cycle's measured heat, which includes the film's condensation: 72% for Al₂O₃. RPBE has no dispersion term, so can put a state that dispersion binds, as it does a large adsorbed molecule, far too high. The methods' agreement is therefore also counted without it."], "members": [{"member": "0", "r²SCAN+rVV10": 1.03, "HSE06-D3(BJ)": 1.05, "rev-vdW-DF2": 0.95, "RPBE": 0.87, "ωB97M-V": 1.04}, {"member": "1", "note": "Its own record lists a doubt.", "r²SCAN+rVV10": 1.22, "HSE06-D3(BJ)": 1.24, "rev-vdW-DF2": 1.15, "RPBE": 1.06, "ωB97M-V": 1.32}, {"member": "2", "note": "Its own record lists a doubt. Its saddle is very loose, or another motion's.", "r²SCAN+rVV10": 0.89, "HSE06-D3(BJ)": 0.85, "rev-vdW-DF2": 0.75, "RPBE": 0.61, "ωB97M-V": 0.96}], "agreement": {"margin": 0.03, "all methods but RPBE": {"on_each_member's_sign": {"agree": 3, "disagree": 0}, "on_each_pair's_order": {"agree": 3, "disagree": 0}}, "all methods": {"on_each_member's_sign": {"agree": 3, "disagree": 0}, "on_each_pair's_order": {"agree": 3, "disagree": 0}}, "HSE06-D3(BJ) against r²SCAN+rVV10": {"on_each_member's_sign": {"agree": 3, "disagree": 0}, "on_each_pair's_order": {"agree": 3, "disagree": 0}, "mean_difference": 0.0, "mean_absolute_difference_as_percent_of_the_mean_size": 2.5, "mean_absolute_difference_in_changes_between_members_as_percent_of_their_mean_size": 18.2}, "rev-vdW-DF2 against r²SCAN+rVV10": {"on_each_member's_sign": {"agree": 3, "disagree": 0}, "on_each_pair's_order": {"agree": 3, "disagree": 0}, "mean_difference": -0.0967, "mean_absolute_difference_as_percent_of_the_mean_size": 9.2, "mean_absolute_difference_in_changes_between_members_as_percent_of_their_mean_size": 21.2}, "ωB97M-V against r²SCAN+rVV10": {"on_each_member's_sign": {"agree": 3, "disagree": 0}, "on_each_pair's_order": {"agree": 3, "disagree": 0}, "mean_difference": 0.06, "mean_absolute_difference_as_percent_of_the_mean_size": 5.7, "mean_absolute_difference_in_changes_between_members_as_percent_of_their_mean_size": 27.3}, "RPBE against r²SCAN+rVV10": {"on_each_member's_sign": {"agree": 3, "disagree": 0}, "on_each_pair's_order": {"agree": 3, "disagree": 0}, "mean_difference": -0.2, "mean_absolute_difference_as_percent_of_the_mean_size": 19.1, "mean_absolute_difference_in_changes_between_members_as_percent_of_their_mean_size": 36.4}}}, {"quantity": "the largest rise on the whole way from the reactants to the products, any desorption included, in eV", "methods_and_checks": ["Plane-wave PAW DFT on slabs in the DFT code, with no zero-point terms. A learned potential proposed the structures, r²SCAN+rVV10 converged them, and any other method is a single point on those. This sort of step missed our check against measurements. Against 4 measured apparent activation energies, of silanes with silica's OH and of water with Al–CH₃, with zero-point terms added, r²SCAN+rVV10 was off by 0.27 eV on average (31% of their mean size), and too low in 2. On the same structures the error was 0.26 eV (30%) in HSE06-D3(BJ), 0.28 eV (33%) in rev-vdW-DF2, 0.48 eV (56%) in RPBE. Of 5 differences over 0.3 eV between those cases, r²SCAN+rVV10 had the right sign in 3, and was off by 0.45 eV (55%) on average. One reference was measured in supercritical CO₂, and one is our slope through two measured rates. No barrier of a metal precursor, or on a nitride, was checked. As a rough test of energies, one molecule's ligand exchanges in r²SCAN+rVV10 released this share of a whole cycle's measured heat, which includes the film's condensation: 72% for Al₂O₃. RPBE has no dispersion term, so can put a state that dispersion binds, as it does a large adsorbed molecule, far too high. The methods' agreement is therefore also counted without it."], "members": [{"member": "0", "r²SCAN+rVV10": 1.33, "HSE06-D3(BJ)": 1.28, "rev-vdW-DF2": 1.16, "RPBE": 0.88, "ωB97M-V": 1.3}, {"member": "1", "note": "Its own record lists a doubt.", "r²SCAN+rVV10": 1.46, "HSE06-D3(BJ)": 1.4, "rev-vdW-DF2": 1.3, "RPBE": 1.06, "ωB97M-V": 1.42}, {"member": "2", "note": "Its own record lists a doubt.", "r²SCAN+rVV10": 1.21, "HSE06-D3(BJ)": 1.14, "rev-vdW-DF2": 1.02, "RPBE": 0.71, "ωB97M-V": 1.18}], "agreement": {"margin": 0.03, "all methods but RPBE": {"on_each_member's_sign": {"agree": 3, "disagree": 0}, "on_each_pair's_order": {"agree": 3, "disagree": 0}}, "all methods": {"on_each_member's_sign": {"agree": 3, "disagree": 0}, "on_each_pair's_order": {"agree": 3, "disagree": 0}}, "HSE06-D3(BJ) against r²SCAN+rVV10": {"on_each_member's_sign": {"agree": 3, "disagree": 0}, "on_each_pair's_order": {"agree": 3, "disagree": 0}, "mean_difference": -0.06, "mean_absolute_difference_as_percent_of_the_mean_size": 4.5, "mean_absolute_difference_in_changes_between_members_as_percent_of_their_mean_size": 8.0}, "rev-vdW-DF2 against r²SCAN+rVV10": {"on_each_member's_sign": {"agree": 3, "disagree": 0}, "on_each_pair's_order": {"agree": 3, "disagree": 0}, "mean_difference": -0.173, "mean_absolute_difference_as_percent_of_the_mean_size": 13.0, "mean_absolute_difference_in_changes_between_members_as_percent_of_their_mean_size": 12.0}, "ωB97M-V against r²SCAN+rVV10": {"on_each_member's_sign": {"agree": 3, "disagree": 0}, "on_each_pair's_order": {"agree": 3, "disagree": 0}, "mean_difference": -0.0333, "mean_absolute_difference_as_percent_of_the_mean_size": 2.5, "mean_absolute_difference_in_changes_between_members_as_percent_of_their_mean_size": 4.0}, "RPBE against r²SCAN+rVV10": {"on_each_member's_sign": {"agree": 3, "disagree": 0}, "on_each_pair's_order": {"agree": 3, "disagree": 0}, "mean_difference": -0.45, "mean_absolute_difference_as_percent_of_the_mean_size": 33.8, "mean_absolute_difference_in_changes_between_members_as_percent_of_their_mean_size": 40.0}}}, {"quantity": "the saddle's energy from the gas, in eV", "methods_and_checks": ["Plane-wave PAW DFT on slabs in the DFT code, with no zero-point terms. A learned potential proposed the structures, r²SCAN+rVV10 converged them, and any other method is a single point on those. This sort of step missed our check against measurements. Against 4 measured apparent activation energies, of silanes with silica's OH and of water with Al–CH₃, with zero-point terms added, r²SCAN+rVV10 was off by 0.27 eV on average (31% of their mean size), and too low in 2. On the same structures the error was 0.26 eV (30%) in HSE06-D3(BJ), 0.28 eV (33%) in rev-vdW-DF2, 0.48 eV (56%) in RPBE. Of 5 differences over 0.3 eV between those cases, r²SCAN+rVV10 had the right sign in 3, and was off by 0.45 eV (55%) on average. One reference was measured in supercritical CO₂, and one is our slope through two measured rates. No barrier of a metal precursor, or on a nitride, was checked. As a rough test of energies, one molecule's ligand exchanges in r²SCAN+rVV10 released this share of a whole cycle's measured heat, which includes the film's condensation: 72% for Al₂O₃. RPBE has no dispersion term, so can put a state that dispersion binds, as it does a large adsorbed molecule, far too high. The methods' agreement is therefore also counted without it."], "members": [{"member": "0", "r²SCAN+rVV10": -0.01, "HSE06-D3(BJ)": 0.1, "rev-vdW-DF2": 0.02, "RPBE": 0.36, "ωB97M-V": 0.02}, {"member": "1", "note": "Its own record lists a doubt.", "r²SCAN+rVV10": 0.07, "HSE06-D3(BJ)": 0.2, "rev-vdW-DF2": 0.11, "RPBE": 0.47, "ωB97M-V": 0.19}, {"member": "2", "note": "Its own record lists a doubt. Its saddle is very loose, or another motion's.", "r²SCAN+rVV10": 0.07, "HSE06-D3(BJ)": 0.15, "rev-vdW-DF2": 0.07, "RPBE": 0.28, "ωB97M-V": 0.16}], "agreement": {"margin": 0.03, "all methods but RPBE": {"on_each_member's_sign": {"agree": 2, "disagree": 0, "too_close_to_tell": 1}, "on_each_pair's_order": {"agree": 2, "disagree": 0, "too_close_to_tell": 1}}, "all methods": {"on_each_member's_sign": {"agree": 2, "disagree": 0, "too_close_to_tell": 1}, "on_each_pair's_order": {"agree": 1, "disagree": 1, "too_close_to_tell": 1}}, "HSE06-D3(BJ) against r²SCAN+rVV10": {"on_each_member's_sign": {"agree": 2, "disagree": 0, "too_close_to_tell": 1}, "on_each_pair's_order": {"agree": 2, "disagree": 0, "too_close_to_tell": 1}, "mean_difference": 0.107, "mean_absolute_difference_as_percent_of_the_mean_size": 213.3, "mean_absolute_difference_in_changes_between_members_as_percent_of_their_mean_size": 62.5}, "rev-vdW-DF2 against r²SCAN+rVV10": {"on_each_member's_sign": {"agree": 2, "disagree": 0, "too_close_to_tell": 1}, "on_each_pair's_order": {"agree": 2, "disagree": 0, "too_close_to_tell": 1}, "mean_difference": 0.0233, "mean_absolute_difference_as_percent_of_the_mean_size": 46.7, "mean_absolute_difference_in_changes_between_members_as_percent_of_their_mean_size": 50.0}, "ωB97M-V against r²SCAN+rVV10": {"on_each_member's_sign": {"agree": 2, "disagree": 0, "too_close_to_tell": 1}, "on_each_pair's_order": {"agree": 2, "disagree": 0, "too_close_to_tell": 1}, "mean_difference": 0.08, "mean_absolute_difference_as_percent_of_the_mean_size": 160.0, "mean_absolute_difference_in_changes_between_members_as_percent_of_their_mean_size": 112.5}, "RPBE against r²SCAN+rVV10": {"on_each_member's_sign": {"agree": 2, "disagree": 0, "too_close_to_tell": 1}, "on_each_pair's_order": {"agree": 1, "disagree": 1, "too_close_to_tell": 1}, "mean_difference": 0.327, "mean_absolute_difference_as_percent_of_the_mean_size": 653.3, "mean_absolute_difference_in_changes_between_members_as_percent_of_their_mean_size": 237.5}}}, {"quantity": "the adsorption energy, in eV", "methods_and_checks": ["Plane-wave PAW DFT on slabs in the DFT code, with no zero-point terms. A learned potential proposed the structures, r²SCAN+rVV10 converged them, and any other method is a single point on those. This sort of step missed our check against measurements. Against 4 measured apparent activation energies, of silanes with silica's OH and of water with Al–CH₃, with zero-point terms added, r²SCAN+rVV10 was off by 0.27 eV on average (31% of their mean size), and too low in 2. On the same structures the error was 0.26 eV (30%) in HSE06-D3(BJ), 0.28 eV (33%) in rev-vdW-DF2, 0.48 eV (56%) in RPBE. Of 5 differences over 0.3 eV between those cases, r²SCAN+rVV10 had the right sign in 3, and was off by 0.45 eV (55%) on average. One reference was measured in supercritical CO₂, and one is our slope through two measured rates. No barrier of a metal precursor, or on a nitride, was checked. As a rough test of energies, one molecule's ligand exchanges in r²SCAN+rVV10 released this share of a whole cycle's measured heat, which includes the film's condensation: 72% for Al₂O₃. RPBE has no dispersion term, so can put a state that dispersion binds, as it does a large adsorbed molecule, far too high. The methods' agreement is therefore also counted without it."], "members": [{"member": "0", "r²SCAN+rVV10": -1.04, "HSE06-D3(BJ)": -0.95, "rev-vdW-DF2": -0.92, "RPBE": -0.51, "ωB97M-V": -1.01}, {"member": "1", "note": "Its own record lists a doubt.", "r²SCAN+rVV10": -1.15, "HSE06-D3(BJ)": -1.04, "rev-vdW-DF2": -1.03, "RPBE": -0.59, "ωB97M-V": -1.13}, {"member": "2", "note": "Its own record lists a doubt.", "r²SCAN+rVV10": -0.82, "HSE06-D3(BJ)": -0.7, "rev-vdW-DF2": -0.68, "RPBE": -0.32, "ωB97M-V": -0.8}], "agreement": {"margin": 0.03, "all methods but RPBE": {"on_each_member's_sign": {"agree": 3, "disagree": 0}, "on_each_pair's_order": {"agree": 3, "disagree": 0}}, "all methods": {"on_each_member's_sign": {"agree": 3, "disagree": 0}, "on_each_pair's_order": {"agree": 3, "disagree": 0}}, "HSE06-D3(BJ) against r²SCAN+rVV10": {"on_each_member's_sign": {"agree": 3, "disagree": 0}, "on_each_pair's_order": {"agree": 3, "disagree": 0}, "mean_difference": 0.107, "mean_absolute_difference_as_percent_of_the_mean_size": 10.6, "mean_absolute_difference_in_changes_between_members_as_percent_of_their_mean_size": 9.1}, "rev-vdW-DF2 against r²SCAN+rVV10": {"on_each_member's_sign": {"agree": 3, "disagree": 0}, "on_each_pair's_order": {"agree": 3, "disagree": 0}, "mean_difference": 0.127, "mean_absolute_difference_as_percent_of_the_mean_size": 12.6, "mean_absolute_difference_in_changes_between_members_as_percent_of_their_mean_size": 6.1}, "ωB97M-V against r²SCAN+rVV10": {"on_each_member's_sign": {"agree": 3, "disagree": 0}, "on_each_pair's_order": {"agree": 3, "disagree": 0}, "mean_difference": 0.0233, "mean_absolute_difference_as_percent_of_the_mean_size": 2.3, "mean_absolute_difference_in_changes_between_members_as_percent_of_their_mean_size": 3.0}, "RPBE against r²SCAN+rVV10": {"on_each_member's_sign": {"agree": 3, "disagree": 0}, "on_each_pair's_order": {"agree": 3, "disagree": 0}, "mean_difference": 0.53, "mean_absolute_difference_as_percent_of_the_mean_size": 52.8, "mean_absolute_difference_in_changes_between_members_as_percent_of_their_mean_size": 18.2}}}, {"quantity": "the reaction energy, in eV", "methods_and_checks": ["Plane-wave PAW DFT on slabs in the DFT code, with no zero-point terms. A learned potential proposed the structures, r²SCAN+rVV10 converged them, and any other method is a single point on those. This sort of step missed our check against measurements. Against 4 measured apparent activation energies, of silanes with silica's OH and of water with Al–CH₃, with zero-point terms added, r²SCAN+rVV10 was off by 0.27 eV on average (31% of their mean size), and too low in 2. On the same structures the error was 0.26 eV (30%) in HSE06-D3(BJ), 0.28 eV (33%) in rev-vdW-DF2, 0.48 eV (56%) in RPBE. Of 5 differences over 0.3 eV between those cases, r²SCAN+rVV10 had the right sign in 3, and was off by 0.45 eV (55%) on average. One reference was measured in supercritical CO₂, and one is our slope through two measured rates. No barrier of a metal precursor, or on a nitride, was checked. As a rough test of energies, one molecule's ligand exchanges in r²SCAN+rVV10 released this share of a whole cycle's measured heat, which includes the film's condensation: 72% for Al₂O₃. RPBE has no dispersion term, so can put a state that dispersion binds, as it does a large adsorbed molecule, far too high. The methods' agreement is therefore also counted without it."], "members": [{"member": "0", "r²SCAN+rVV10": 0.22, "HSE06-D3(BJ)": 0.26, "rev-vdW-DF2": 0.19, "RPBE": 0.14, "ωB97M-V": 0.24}, {"member": "1", "note": "Its own record lists a doubt.", "r²SCAN+rVV10": 0.31, "HSE06-D3(BJ)": 0.36, "rev-vdW-DF2": 0.27, "RPBE": 0.3, "ωB97M-V": 0.29}, {"member": "2", "note": "Its own record lists a doubt.", "r²SCAN+rVV10": 0.39, "HSE06-D3(BJ)": 0.44, "rev-vdW-DF2": 0.35, "RPBE": 0.38, "ωB97M-V": 0.38}], "agreement": {"margin": 0.03, "all methods but RPBE": {"on_each_member's_sign": {"agree": 3, "disagree": 0}, "on_each_pair's_order": {"agree": 3, "disagree": 0}}, "all methods": {"on_each_member's_sign": {"agree": 3, "disagree": 0}, "on_each_pair's_order": {"agree": 3, "disagree": 0}}, "HSE06-D3(BJ) against r²SCAN+rVV10": {"on_each_member's_sign": {"agree": 3, "disagree": 0}, "on_each_pair's_order": {"agree": 3, "disagree": 0}, "mean_difference": 0.0467, "mean_absolute_difference_as_percent_of_the_mean_size": 15.2, "mean_absolute_difference_in_changes_between_members_as_percent_of_their_mean_size": 5.9}, "rev-vdW-DF2 against r²SCAN+rVV10": {"on_each_member's_sign": {"agree": 3, "disagree": 0}, "on_each_pair's_order": {"agree": 3, "disagree": 0}, "mean_difference": -0.0367, "mean_absolute_difference_as_percent_of_the_mean_size": 12.0, "mean_absolute_difference_in_changes_between_members_as_percent_of_their_mean_size": 5.9}, "ωB97M-V against r²SCAN+rVV10": {"on_each_member's_sign": {"agree": 3, "disagree": 0}, "on_each_pair's_order": {"agree": 3, "disagree": 0}, "mean_difference": -0.00333, "mean_absolute_difference_as_percent_of_the_mean_size": 5.4, "mean_absolute_difference_in_changes_between_members_as_percent_of_their_mean_size": 23.5}, "RPBE against r²SCAN+rVV10": {"on_each_member's_sign": {"agree": 3, "disagree": 0}, "on_each_pair's_order": {"agree": 3, "disagree": 0}, "mean_difference": -0.0333, "mean_absolute_difference_as_percent_of_the_mean_size": 10.9, "mean_absolute_difference_in_changes_between_members_as_percent_of_their_mean_size": 41.2}}}]}